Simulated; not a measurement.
{"series": "Oxygen vacancies in amorphous In–Ga–Zn oxide (In:Ga:Zn = 1:2:1)", "what_changes": "the site, named by the metals about the O that was taken out", "about": "These values are gathered from the members' own records, and the series may have further members that aren't given here. A pair of members is compared in the methods that have both. The methods disagree on it if two put it in opposite orders, each by more than any stated margin, and it's otherwise too close to tell if one is within that margin. Signs are counted likewise. A percentage is null where the mean size is within the margin. Agreement between methods doesn't show that they're right.", "quantities": [{"quantity": "the level (+2/0) from the conduction edge, in eV", "methods_and_checks": ["Plane-wave PAW DFT, in periodic amorphous cells of about 72 metal atoms that a learned potential quenched and r²SCAN relaxed. r²SCAN found the structures, and the hybrids are single points there. DD-PBE0 has 1/ε∞ of exact exchange, and HISS is a double range-separated hybrid. \"HSE06, relaxed\" is no single point, but has each structure converged again in HSE06. At each charge DFT relaxed starting structures about the site, and for a full shell that stayed there a learned potential proposed more. The lowest form at the site was taken, which needn't be the lowest in the cell. Where hops were searched, it then settled, step by step, into any lower minimum that it reaches with its electrons kept, either over less than 0.2 eV or, if that minimum is no hop away, by a way no higher than its lowest hop. Values are for the settled form unless they say otherwise. A vacancy lies at that O site of the perfect film which is left over when all O are matched to those by the least movement, so it can move while trapped electrons stay on some of the same metals. An ionised one often settles at another site, and its main level then includes that move. Annealing, which wasn't done, would let an ionised one find lower sites and the glass close up further about it, and so raise its levels. A formation energy has the Fermi level at the conduction edge, counts O from ½O₂ and H from ½H₂ at rest, and has Kumagai and Oba's correction for a charge's images. A level (q/q′) is the Fermi level at which those charges tie. Levels are counted from the same method's conduction edge in the perfect cell, with its atoms at rest, so a negative one is in the gap and a positive one in the band. A site that has no such form, as one that traps nothing, has no value. From each method's conduction edge, 29 levels lay on average 0.57 eV higher in r²SCAN than in the RPA with G₀W₀'s edge, and 0.40 higher in HSE06 (19 and 14% of G₀W₀'s gap). DD-PBE0's and HISS's differed from the RPA's by 2 and 5% of it (root mean squares), though their gaps are 17% wider. In a larger sample r²SCAN's offset from the RPA was about 60% greater in Ga₂O₃ than in In-rich films, and HSE06's 35% (from seven and eight levels), so both probably understate a fall in levels with Ga. Shallow forms may ionise in a larger cell, and are commonest in films with little Ga. We found no measured thermodynamic level or formation energy of this defect in an amorphous film, so those and their trends with composition are unchecked. In crystalline ZnO, each method makes the vacancy deep, with no stable +1 charge, as is observed. Its filled level's depth there was 32% (1.0 eV) less than its absorption peak's energy in HSE06, which misses our bar of 0.8 eV, and 9 to 11% less in DD-PBE0 and HISS. With no bar set, 53 neutral vacancies' filled levels in amorphous InGaZnO₄ were compared with the mean optical depths of states in two sorts of transistor, which were put down to vacancies only by comparison with DFT. On average HSE06's were 17 and 31% too shallow, DD-PBE0's 36 and 13% too deep, and HISS's within 15%. HSE06's gap of amorphous InGaZnO₄ is 21% under measured ones, and DD-PBE0's and HISS's are 8 to 9% over."], "members": [{"member": "cell 1, site 118 (InGa2Zn)", "r²SCAN": 0.05, "HSE06": -0.14, "DD-PBE0": -0.57, "HISS": -0.43, "HSE06, relaxed": -0.17}, {"member": "cell 1, site 132 (InGa2Zn)", "r²SCAN": 0.57, "HSE06": 0.36, "DD-PBE0": -0.07, "HISS": 0.09, "HSE06, relaxed": 0.33}, {"member": "cell 1, site 136 (Ga3)", "r²SCAN": 0.44, "HSE06": 0.26, "DD-PBE0": -0.18, "HISS": -0.03, "HSE06, relaxed": 0.22}, {"member": "cell 1, site 142 (InGa2)", "r²SCAN": 0.36, "HSE06": 0.11, "DD-PBE0": -0.33, "HISS": -0.19, "HSE06, relaxed": 0.09}, {"member": "cell 2, site 124 (Ga2Zn)", "r²SCAN": 0.83, "HSE06": 0.67, "HISS": 0.47, "HSE06, relaxed": 0.61}, {"member": "cell 2, site 126 (In3)", "note": "Its defect led to a lower form of the cell.", "r²SCAN": -0.08, "HSE06": -0.3, "DD-PBE0": -0.73, "HISS": -0.61, "HSE06, relaxed": -0.34}, {"member": "cell 2, site 80 (InGa2)", "r²SCAN": 0.24, "HSE06": 0.06, "DD-PBE0": -0.36, "HISS": -0.14, "HSE06, relaxed": 0.02}, {"member": "cell 2, site 98 (InGa2)", "note": "Its defect led to a lower form of the cell.", "r²SCAN": -0.06, "HSE06": -0.33, "DD-PBE0": -0.77, "HISS": -0.7, "HSE06, relaxed": -0.33}, {"member": "cell 3, site 106 (InGa2Zn)", "r²SCAN": 0.33, "HSE06": 0.17, "DD-PBE0": -0.23, "HISS": -0.02, "HSE06, relaxed": 0.14}, {"member": "cell 3, site 118 (InGaZn)", "r²SCAN": 0.14, "HSE06": -0.04, "DD-PBE0": -0.45, "HISS": -0.27, "HSE06, relaxed": -0.07}, {"member": "cell 3, site 125 (Ga2Zn)", "r²SCAN": -0.72, "HSE06": -0.9, "DD-PBE0": -1.33, "HISS": -1.22, "HSE06, relaxed": -0.93}, {"member": "cell 3, site 150 (InGa2Zn)", "r²SCAN": 0.65, "HSE06": 0.47, "DD-PBE0": 0.05, "HISS": 0.2, "HSE06, relaxed": 0.45}, {"member": "cell 4, site 139 (Ga3)", "r²SCAN": -0.33, "HSE06": -0.58, "DD-PBE0": -1.02, "HISS": -0.94, "HSE06, relaxed": -0.61}, {"member": "cell 4, site 81 (In3Ga)", "r²SCAN": 0.22, "HSE06": -0.08, "DD-PBE0": -0.53, "HISS": -0.43, "HSE06, relaxed": -0.12}, {"member": "cell 4, site 84 (Ga3)", "r²SCAN": -0.37, "HSE06": -0.59, "DD-PBE0": -1.05, "HISS": -1.08, "HSE06, relaxed": -0.63}, {"member": "cell 4, site 90 (GaZn3)", "r²SCAN": 0.34, "HSE06": 0.13, "DD-PBE0": -0.29, "HISS": -0.14, "HSE06, relaxed": 0.08}, {"member": "cell 5, site 151 (InGa2)", "r²SCAN": 0.28, "HSE06": 0.02, "DD-PBE0": -0.42, "HISS": -0.3, "HSE06, relaxed": 0.0}, {"member": "cell 5, site 157 (In2GaZn)", "r²SCAN": -0.18, "HSE06": -0.4, "DD-PBE0": -0.83, "HISS": -0.66, "HSE06, relaxed": -0.42}, {"member": "cell 5, site 161 (InGaZn)", "note": "Its defect led to a lower form of the cell.", "r²SCAN": -0.62, "HSE06": -0.88, "DD-PBE0": -1.32, "HISS": -1.22, "HSE06, relaxed": -0.91}, {"member": "cell 5, site 163 (InGaZn)", "note": "Its defect led to a lower form of the cell.", "r²SCAN": 0.11, "HSE06": -0.14, "DD-PBE0": -0.57, "HISS": -0.45, "HSE06, relaxed": -0.18}, {"member": "cell 6, site 110 (InGaZn)", "r²SCAN": 0.52, "HSE06": 0.23, "DD-PBE0": -0.24, "HISS": -0.21, "HSE06, relaxed": 0.19}, {"member": "cell 6, site 119 (InGa2)", "r²SCAN": -0.04, "HSE06": -0.26, "DD-PBE0": -0.69, "HISS": -0.53, "HSE06, relaxed": -0.31}, {"member": "cell 6, site 138 (InGa2)", "r²SCAN": 0.21, "HSE06": 0.01, "DD-PBE0": -0.45, "HISS": -0.37, "HSE06, relaxed": -0.03}, {"member": "cell 6, site 161 (InGaZn)", "r²SCAN": -0.37, "HSE06": -0.58, "DD-PBE0": -1.01, "HISS": -0.89, "HSE06, relaxed": -0.62}, {"member": "cell 7, site 159 (Ga2Zn)", "r²SCAN": 0.14, "HSE06": -0.07, "DD-PBE0": -0.51, "HISS": -0.47, "HSE06, relaxed": -0.1}, {"member": "cell 7, site 73 (InGa3)", "HSE06": 0.04, "DD-PBE0": -0.39, "HISS": -0.29, "HSE06, relaxed": 0.02}, {"member": "cell 7, site 89 (In2Ga)", "r²SCAN": -0.6, "HSE06": -0.82, "DD-PBE0": -1.25, "HISS": -1.17, "HSE06, relaxed": -0.85}, {"member": "cell 7, site 97 (InGa2)", "r²SCAN": 0.55, "HSE06": 0.35, "DD-PBE0": -0.08, "HISS": 0.01, "HSE06, relaxed": 0.33}, {"member": "cell 8, site 113 (Ga2Zn)", "note": "Its defect led to a lower form of the cell.", "r²SCAN": -0.35, "HSE06": -0.5, "DD-PBE0": -0.91, "HISS": -0.72, "HSE06, relaxed": -0.55}, {"member": "cell 8, site 122 (InGa2)", "r²SCAN": -0.19, "HSE06": -0.41, "DD-PBE0": -0.86, "HISS": -0.8}, {"member": "cell 8, site 164 (Ga2Zn2)", "r²SCAN": 0.64, "HSE06": 0.47, "DD-PBE0": 0.04, "HISS": 0.21, "HSE06, relaxed": 0.45}, {"member": "cell 8, site 91 (InZn2)", "r²SCAN": -0.32, "HSE06": -0.57, "DD-PBE0": -1.01, "HISS": -0.88, "HSE06, relaxed": -0.59}]}, {"quantity": "the level (+2/0) from the conduction edge once each charge has made the most downhill of its lowest few hops, if any, in eV", "methods_and_checks": ["Plane-wave PAW DFT, in periodic amorphous cells of about 72 metal atoms that a learned potential quenched and r²SCAN relaxed. r²SCAN found the structures, and the hybrids are single points there. DD-PBE0 has 1/ε∞ of exact exchange, and HISS is a double range-separated hybrid. \"HSE06, relaxed\" is no single point, but has each structure converged again in HSE06. At each charge DFT relaxed starting structures about the site, and for a full shell that stayed there a learned potential proposed more. The lowest form at the site was taken, which needn't be the lowest in the cell. Where hops were searched, it then settled, step by step, into any lower minimum that it reaches with its electrons kept, either over less than 0.2 eV or, if that minimum is no hop away, by a way no higher than its lowest hop. Values are for the settled form unless they say otherwise. A vacancy lies at that O site of the perfect film which is left over when all O are matched to those by the least movement, so it can move while trapped electrons stay on some of the same metals. An ionised one often settles at another site, and its main level then includes that move. Annealing, which wasn't done, would let an ionised one find lower sites and the glass close up further about it, and so raise its levels. A formation energy has the Fermi level at the conduction edge, counts O from ½O₂ and H from ½H₂ at rest, and has Kumagai and Oba's correction for a charge's images. A level (q/q′) is the Fermi level at which those charges tie. Levels are counted from the same method's conduction edge in the perfect cell, with its atoms at rest, so a negative one is in the gap and a positive one in the band. A site that has no such form, as one that traps nothing, has no value. From each method's conduction edge, 29 levels lay on average 0.57 eV higher in r²SCAN than in the RPA with G₀W₀'s edge, and 0.40 higher in HSE06 (19 and 14% of G₀W₀'s gap). DD-PBE0's and HISS's differed from the RPA's by 2 and 5% of it (root mean squares), though their gaps are 17% wider. In a larger sample r²SCAN's offset from the RPA was about 60% greater in Ga₂O₃ than in In-rich films, and HSE06's 35% (from seven and eight levels), so both probably understate a fall in levels with Ga. Shallow forms may ionise in a larger cell, and are commonest in films with little Ga. We found no measured thermodynamic level or formation energy of this defect in an amorphous film, so those and their trends with composition are unchecked. In crystalline ZnO, each method makes the vacancy deep, with no stable +1 charge, as is observed. Its filled level's depth there was 32% (1.0 eV) less than its absorption peak's energy in HSE06, which misses our bar of 0.8 eV, and 9 to 11% less in DD-PBE0 and HISS. With no bar set, 53 neutral vacancies' filled levels in amorphous InGaZnO₄ were compared with the mean optical depths of states in two sorts of transistor, which were put down to vacancies only by comparison with DFT. On average HSE06's were 17 and 31% too shallow, DD-PBE0's 36 and 13% too deep, and HISS's within 15%. HSE06's gap of amorphous InGaZnO₄ is 21% under measured ones, and DD-PBE0's and HISS's are 8 to 9% over."], "members": [{"member": "cell 1, site 118 (InGa2Zn)", "r²SCAN": 0.81, "HSE06": 0.65, "DD-PBE0": 0.23, "HISS": 0.41, "HSE06, relaxed": 0.61}, {"member": "cell 1, site 132 (InGa2Zn)", "r²SCAN": 0.57, "HSE06": 0.36, "DD-PBE0": -0.07, "HISS": 0.09, "HSE06, relaxed": 0.33}, {"member": "cell 1, site 136 (Ga3)", "r²SCAN": 0.78, "HSE06": 0.59, "DD-PBE0": 0.16, "HSE06, relaxed": 0.56}, {"member": "cell 1, site 142 (InGa2)", "r²SCAN": 0.16, "HSE06": -0.15, "DD-PBE0": -0.62, "HISS": -0.57, "HSE06, relaxed": -0.17}, {"member": "cell 2, site 124 (Ga2Zn)", "r²SCAN": 0.5, "DD-PBE0": -0.19, "HISS": -0.08, "HSE06, relaxed": 0.21}, {"member": "cell 2, site 126 (In3)", "note": "Its defect led to a lower form of the cell.", "r²SCAN": 0.34, "HSE06": 0.15, "DD-PBE0": -0.3, "HISS": -0.21, "HSE06, relaxed": 0.11}, {"member": "cell 2, site 80 (InGa2)", "r²SCAN": 0.68, "HSE06": 0.49, "DD-PBE0": 0.07, "HISS": 0.28, "HSE06, relaxed": 0.45}, {"member": "cell 2, site 98 (InGa2)", "note": "Its defect led to a lower form of the cell.", "r²SCAN": 0.65, "HSE06": 0.46, "DD-PBE0": 0.05, "HISS": 0.27, "HSE06, relaxed": 0.42}, {"member": "cell 3, site 106 (InGa2Zn)", "r²SCAN": 0.33, "HSE06": 0.17, "DD-PBE0": -0.23, "HISS": -0.02, "HSE06, relaxed": 0.14}, {"member": "cell 3, site 118 (InGaZn)", "r²SCAN": 0.14, "HSE06": -0.04, "DD-PBE0": -0.45, "HISS": -0.27, "HSE06, relaxed": -0.07}, {"member": "cell 3, site 125 (Ga2Zn)", "r²SCAN": 0.36, "HSE06": 0.06, "DD-PBE0": -0.4, "HISS": -0.36, "HSE06, relaxed": 0.03}, {"member": "cell 3, site 150 (InGa2Zn)", "r²SCAN": 0.65, "HSE06": 0.47, "DD-PBE0": 0.05, "HISS": 0.2, "HSE06, relaxed": 0.45}, {"member": "cell 4, site 139 (Ga3)", "r²SCAN": 0.17, "HSE06": -0.01, "DD-PBE0": -0.46, "HISS": -0.36, "HSE06, relaxed": -0.05}, {"member": "cell 4, site 81 (In3Ga)", "r²SCAN": 0.22, "HSE06": -0.08, "DD-PBE0": -0.53, "HISS": -0.43, "HSE06, relaxed": -0.12}, {"member": "cell 4, site 84 (Ga3)", "r²SCAN": -0.22, "HSE06": -0.42, "DD-PBE0": -0.86, "HISS": -0.77, "HSE06, relaxed": -0.43}, {"member": "cell 4, site 90 (GaZn3)", "r²SCAN": 0.92, "HSE06": 0.75, "DD-PBE0": 0.34, "HISS": 0.51}, {"member": "cell 5, site 151 (InGa2)", "r²SCAN": 0.23, "HSE06": -0.01, "DD-PBE0": -0.47, "HISS": -0.37, "HSE06, relaxed": -0.04}, {"member": "cell 5, site 157 (In2GaZn)", "r²SCAN": 0.39, "HSE06": 0.16, "DD-PBE0": -0.28, "HISS": -0.13, "HSE06, relaxed": 0.14}, {"member": "cell 5, site 161 (InGaZn)", "note": "Its defect led to a lower form of the cell.", "r²SCAN": 0.16, "HSE06": -0.02, "DD-PBE0": -0.45, "HISS": -0.27, "HSE06, relaxed": -0.05}, {"member": "cell 5, site 163 (InGaZn)", "note": "Its defect led to a lower form of the cell.", "r²SCAN": 0.17, "HSE06": -0.08, "DD-PBE0": -0.52, "HISS": -0.4, "HSE06, relaxed": -0.08}, {"member": "cell 6, site 110 (InGaZn)", "r²SCAN": 0.35, "HSE06": 0.18, "DD-PBE0": -0.27, "HISS": -0.19, "HSE06, relaxed": 0.14}, {"member": "cell 6, site 119 (InGa2)", "r²SCAN": 0.13, "HSE06": -0.13, "DD-PBE0": -0.56, "HISS": -0.42, "HSE06, relaxed": -0.18}, {"member": "cell 6, site 138 (InGa2)", "r²SCAN": 0.65, "HSE06": 0.5, "DD-PBE0": 0.07, "HISS": 0.22, "HSE06, relaxed": 0.46}, {"member": "cell 6, site 161 (InGaZn)", "r²SCAN": -0.05, "HSE06": -0.22, "DD-PBE0": -0.67, "HISS": -0.57, "HSE06, relaxed": -0.26}, {"member": "cell 7, site 159 (Ga2Zn)", "r²SCAN": 0.75, "HSE06": 0.62, "DD-PBE0": 0.21, "HISS": 0.39, "HSE06, relaxed": 0.59}, {"member": "cell 7, site 73 (InGa3)", "r²SCAN": 0.42, "HSE06": 0.24, "DD-PBE0": -0.18, "HISS": -0.03, "HSE06, relaxed": 0.22}, {"member": "cell 7, site 89 (In2Ga)", "r²SCAN": 0.82, "HSE06": 0.73, "DD-PBE0": 0.33, "HISS": 0.58, "HSE06, relaxed": 0.7}, {"member": "cell 7, site 97 (InGa2)", "r²SCAN": 0.73, "HSE06": 0.5, "DD-PBE0": 0.07, "HISS": 0.21, "HSE06, relaxed": 0.48}, {"member": "cell 8, site 113 (Ga2Zn)", "note": "Its defect led to a lower form of the cell.", "r²SCAN": 0.02, "HSE06": -0.18, "DD-PBE0": -0.62, "HISS": -0.5, "HSE06, relaxed": -0.22}, {"member": "cell 8, site 122 (InGa2)", "r²SCAN": 0.68, "HSE06": 0.45, "DD-PBE0": 0.01, "HISS": 0.11, "HSE06, relaxed": 0.41}, {"member": "cell 8, site 164 (Ga2Zn2)", "r²SCAN": -0.03, "HSE06": -0.24, "DD-PBE0": -0.68, "HISS": -0.59, "HSE06, relaxed": -0.26}, {"member": "cell 8, site 91 (InZn2)", "r²SCAN": 0.46, "HSE06": 0.28, "DD-PBE0": -0.14, "HISS": 0.06, "HSE06, relaxed": 0.27}]}, {"quantity": "the level (+2/0) from the conduction edge with both charges at the chosen site, before any settling elsewhere, in eV", "methods_and_checks": ["Plane-wave PAW DFT, in periodic amorphous cells of about 72 metal atoms that a learned potential quenched and r²SCAN relaxed. r²SCAN found the structures, and the hybrids are single points there. DD-PBE0 has 1/ε∞ of exact exchange, and HISS is a double range-separated hybrid. \"HSE06, relaxed\" is no single point, but has each structure converged again in HSE06. At each charge DFT relaxed starting structures about the site, and for a full shell that stayed there a learned potential proposed more. The lowest form at the site was taken, which needn't be the lowest in the cell. Where hops were searched, it then settled, step by step, into any lower minimum that it reaches with its electrons kept, either over less than 0.2 eV or, if that minimum is no hop away, by a way no higher than its lowest hop. Values are for the settled form unless they say otherwise. A vacancy lies at that O site of the perfect film which is left over when all O are matched to those by the least movement, so it can move while trapped electrons stay on some of the same metals. An ionised one often settles at another site, and its main level then includes that move. Annealing, which wasn't done, would let an ionised one find lower sites and the glass close up further about it, and so raise its levels. A formation energy has the Fermi level at the conduction edge, counts O from ½O₂ and H from ½H₂ at rest, and has Kumagai and Oba's correction for a charge's images. A level (q/q′) is the Fermi level at which those charges tie. Levels are counted from the same method's conduction edge in the perfect cell, with its atoms at rest, so a negative one is in the gap and a positive one in the band. A site that has no such form, as one that traps nothing, has no value. From each method's conduction edge, 29 levels lay on average 0.57 eV higher in r²SCAN than in the RPA with G₀W₀'s edge, and 0.40 higher in HSE06 (19 and 14% of G₀W₀'s gap). DD-PBE0's and HISS's differed from the RPA's by 2 and 5% of it (root mean squares), though their gaps are 17% wider. In a larger sample r²SCAN's offset from the RPA was about 60% greater in Ga₂O₃ than in In-rich films, and HSE06's 35% (from seven and eight levels), so both probably understate a fall in levels with Ga. Shallow forms may ionise in a larger cell, and are commonest in films with little Ga. We found no measured thermodynamic level or formation energy of this defect in an amorphous film, so those and their trends with composition are unchecked. In crystalline ZnO, each method makes the vacancy deep, with no stable +1 charge, as is observed. Its filled level's depth there was 32% (1.0 eV) less than its absorption peak's energy in HSE06, which misses our bar of 0.8 eV, and 9 to 11% less in DD-PBE0 and HISS. With no bar set, 53 neutral vacancies' filled levels in amorphous InGaZnO₄ were compared with the mean optical depths of states in two sorts of transistor, which were put down to vacancies only by comparison with DFT. On average HSE06's were 17 and 31% too shallow, DD-PBE0's 36 and 13% too deep, and HISS's within 15%. HSE06's gap of amorphous InGaZnO₄ is 21% under measured ones, and DD-PBE0's and HISS's are 8 to 9% over."], "members": [{"member": "cell 1, site 118 (InGa2Zn)", "r²SCAN": 0.05, "HSE06": -0.14, "DD-PBE0": -0.57, "HISS": -0.43, "HSE06, relaxed": -0.17}, {"member": "cell 1, site 132 (InGa2Zn)", "r²SCAN": -0.11, "HSE06": -0.37, "DD-PBE0": -0.81, "HISS": -0.74, "HSE06, relaxed": -0.4}, {"member": "cell 1, site 136 (Ga3)", "r²SCAN": 0.44, "HSE06": 0.26, "DD-PBE0": -0.18, "HISS": -0.03, "HSE06, relaxed": 0.22}, {"member": "cell 1, site 142 (InGa2)", "r²SCAN": 0.36, "HSE06": 0.11, "DD-PBE0": -0.33, "HISS": -0.19, "HSE06, relaxed": 0.09}, {"member": "cell 2, site 124 (Ga2Zn)", "r²SCAN": 0.09, "HSE06": -0.06, "DD-PBE0": -0.45, "HISS": -0.24, "HSE06, relaxed": -0.11}, {"member": "cell 2, site 126 (In3)", "note": "Its defect led to a lower form of the cell.", "r²SCAN": -0.08, "HSE06": -0.3, "DD-PBE0": -0.73, "HISS": -0.61, "HSE06, relaxed": -0.34}, {"member": "cell 2, site 80 (InGa2)", "r²SCAN": 0.24, "HSE06": 0.06, "DD-PBE0": -0.36, "HISS": -0.14, "HSE06, relaxed": 0.02}, {"member": "cell 2, site 98 (InGa2)", "note": "Its defect led to a lower form of the cell.", "r²SCAN": -0.06, "HSE06": -0.33, "DD-PBE0": -0.77, "HISS": -0.7, "HSE06, relaxed": -0.33}, {"member": "cell 3, site 106 (InGa2Zn)", "r²SCAN": -0.37, "HSE06": -0.64, "DD-PBE0": -1.09, "HISS": -1.03, "HSE06, relaxed": -0.68}, {"member": "cell 3, site 118 (InGaZn)", "r²SCAN": 0.14, "HSE06": -0.04, "DD-PBE0": -0.45, "HISS": -0.27, "HSE06, relaxed": -0.07}, {"member": "cell 3, site 125 (Ga2Zn)", "r²SCAN": -0.72, "HSE06": -0.9, "DD-PBE0": -1.33, "HISS": -1.22, "HSE06, relaxed": -0.93}, {"member": "cell 3, site 150 (InGa2Zn)", "r²SCAN": 0.02, "HSE06": -0.21, "DD-PBE0": -0.64, "HISS": -0.52, "HSE06, relaxed": -0.24}, {"member": "cell 4, site 139 (Ga3)", "r²SCAN": -0.33, "HSE06": -0.58, "DD-PBE0": -1.02, "HISS": -0.94, "HSE06, relaxed": -0.61}, {"member": "cell 4, site 81 (In3Ga)", "r²SCAN": 0.16, "HSE06": -0.12, "DD-PBE0": -0.58, "HISS": -0.51, "HSE06, relaxed": -0.17}, {"member": "cell 4, site 84 (Ga3)", "r²SCAN": -0.37, "HSE06": -0.59, "DD-PBE0": -1.05, "HISS": -1.08, "HSE06, relaxed": -0.63}, {"member": "cell 4, site 90 (GaZn3)", "r²SCAN": 0.34, "HSE06": 0.13, "DD-PBE0": -0.29, "HISS": -0.14, "HSE06, relaxed": 0.08}, {"member": "cell 5, site 151 (InGa2)", "r²SCAN": -0.21, "HSE06": -0.48, "DD-PBE0": -0.96, "HISS": -0.91, "HSE06, relaxed": -0.51}, {"member": "cell 5, site 157 (In2GaZn)", "r²SCAN": -0.18, "HSE06": -0.4, "DD-PBE0": -0.83, "HISS": -0.66, "HSE06, relaxed": -0.42}, {"member": "cell 5, site 161 (InGaZn)", "note": "Its defect led to a lower form of the cell.", "r²SCAN": -0.62, "HSE06": -0.88, "DD-PBE0": -1.32, "HISS": -1.22, "HSE06, relaxed": -0.91}, {"member": "cell 5, site 163 (InGaZn)", "note": "Its defect led to a lower form of the cell.", "r²SCAN": 0.11, "HSE06": -0.14, "DD-PBE0": -0.57, "HISS": -0.45, "HSE06, relaxed": -0.18}, {"member": "cell 6, site 110 (InGaZn)", "r²SCAN": -0.2, "HSE06": -0.51, "DD-PBE0": -0.99, "HISS": -0.96, "HSE06, relaxed": -0.54}, {"member": "cell 6, site 119 (InGa2)", "r²SCAN": -0.15, "HSE06": -0.36, "DD-PBE0": -0.81, "HISS": -0.71, "HSE06, relaxed": -0.4}, {"member": "cell 6, site 138 (InGa2)", "r²SCAN": 0.21, "HSE06": 0.01, "DD-PBE0": -0.45, "HISS": -0.37, "HSE06, relaxed": -0.03}, {"member": "cell 6, site 161 (InGaZn)", "r²SCAN": -0.37, "HSE06": -0.58, "DD-PBE0": -1.01, "HISS": -0.89, "HSE06, relaxed": -0.62}, {"member": "cell 7, site 159 (Ga2Zn)", "r²SCAN": 0.14, "HSE06": -0.07, "DD-PBE0": -0.51, "HISS": -0.47, "HSE06, relaxed": -0.1}, {"member": "cell 7, site 73 (InGa3)", "HSE06": 0.04, "DD-PBE0": -0.39, "HISS": -0.29, "HSE06, relaxed": 0.02}, {"member": "cell 7, site 89 (In2Ga)", "r²SCAN": -0.6, "HSE06": -0.82, "DD-PBE0": -1.25, "HISS": -1.17, "HSE06, relaxed": -0.85}, {"member": "cell 7, site 97 (InGa2)", "r²SCAN": 0.55, "HSE06": 0.35, "DD-PBE0": -0.08, "HISS": 0.01, "HSE06, relaxed": 0.33}, {"member": "cell 8, site 113 (Ga2Zn)", "note": "Its defect led to a lower form of the cell.", "r²SCAN": -0.35, "HSE06": -0.5, "DD-PBE0": -0.91, "HISS": -0.72, "HSE06, relaxed": -0.55}, {"member": "cell 8, site 122 (InGa2)", "r²SCAN": -0.19, "HSE06": -0.41, "DD-PBE0": -0.86, "HISS": -0.8}, {"member": "cell 8, site 164 (Ga2Zn2)", "r²SCAN": -0.12, "HSE06": -0.32, "DD-PBE0": -0.74, "HISS": -0.58, "HSE06, relaxed": -0.36}, {"member": "cell 8, site 91 (InZn2)", "r²SCAN": -0.32, "HSE06": -0.57, "DD-PBE0": -1.01, "HISS": -0.88, "HSE06, relaxed": -0.59}]}, {"quantity": "the formation energy at charge +2, in eV", "methods_and_checks": ["Plane-wave PAW DFT, in periodic amorphous cells of about 72 metal atoms that a learned potential quenched and r²SCAN relaxed. r²SCAN found the structures, and the hybrids are single points there. DD-PBE0 has 1/ε∞ of exact exchange, and HISS is a double range-separated hybrid. \"HSE06, relaxed\" is no single point, but has each structure converged again in HSE06. At each charge DFT relaxed starting structures about the site, and for a full shell that stayed there a learned potential proposed more. The lowest form at the site was taken, which needn't be the lowest in the cell. Where hops were searched, it then settled, step by step, into any lower minimum that it reaches with its electrons kept, either over less than 0.2 eV or, if that minimum is no hop away, by a way no higher than its lowest hop. Values are for the settled form unless they say otherwise. A vacancy lies at that O site of the perfect film which is left over when all O are matched to those by the least movement, so it can move while trapped electrons stay on some of the same metals. An ionised one often settles at another site, and its main level then includes that move. Annealing, which wasn't done, would let an ionised one find lower sites and the glass close up further about it, and so raise its levels. A formation energy has the Fermi level at the conduction edge, counts O from ½O₂ and H from ½H₂ at rest, and has Kumagai and Oba's correction for a charge's images. A level (q/q′) is the Fermi level at which those charges tie. Levels are counted from the same method's conduction edge in the perfect cell, with its atoms at rest, so a negative one is in the gap and a positive one in the band. A site that has no such form, as one that traps nothing, has no value. From each method's conduction edge, 29 levels lay on average 0.57 eV higher in r²SCAN than in the RPA with G₀W₀'s edge, and 0.40 higher in HSE06 (19 and 14% of G₀W₀'s gap). DD-PBE0's and HISS's differed from the RPA's by 2 and 5% of it (root mean squares), though their gaps are 17% wider. In a larger sample r²SCAN's offset from the RPA was about 60% greater in Ga₂O₃ than in In-rich films, and HSE06's 35% (from seven and eight levels), so both probably understate a fall in levels with Ga. Shallow forms may ionise in a larger cell, and are commonest in films with little Ga. We found no measured thermodynamic level or formation energy of this defect in an amorphous film, so those and their trends with composition are unchecked. In crystalline ZnO, each method makes the vacancy deep, with no stable +1 charge, as is observed. Its filled level's depth there was 32% (1.0 eV) less than its absorption peak's energy in HSE06, which misses our bar of 0.8 eV, and 9 to 11% less in DD-PBE0 and HISS. With no bar set, 53 neutral vacancies' filled levels in amorphous InGaZnO₄ were compared with the mean optical depths of states in two sorts of transistor, which were put down to vacancies only by comparison with DFT. On average HSE06's were 17 and 31% too shallow, DD-PBE0's 36 and 13% too deep, and HISS's within 15%. HSE06's gap of amorphous InGaZnO₄ is 21% under measured ones, and DD-PBE0's and HISS's are 8 to 9% over."], "members": [{"member": "cell 1, site 118 (InGa2Zn)", "r²SCAN": 4.08, "HSE06": 4.23, "DD-PBE0": 5.15, "HISS": 5.17, "HSE06, relaxed": 4.29}, {"member": "cell 1, site 132 (InGa2Zn)", "note": "Its own metals are Ga2Zn.", "r²SCAN": 2.27, "HSE06": 2.44, "DD-PBE0": 3.36, "HISS": 3.34, "HSE06, relaxed": 2.51}, {"member": "cell 1, site 136 (Ga3)", "r²SCAN": 3.21, "HSE06": 3.43, "DD-PBE0": 4.38, "HISS": 4.41, "HSE06, relaxed": 3.51}, {"member": "cell 1, site 142 (InGa2)", "r²SCAN": 2.92, "HSE06": 3.28, "DD-PBE0": 4.27, "HISS": 4.44, "HSE06, relaxed": 3.3}, {"member": "cell 2, site 124 (Ga2Zn)", "note": "Its own metals are In2GaZn.", "r²SCAN": 2.52, "HSE06": 2.75, "DD-PBE0": 3.67, "HISS": 3.63, "HSE06, relaxed": 2.84}, {"member": "cell 2, site 126 (In3)", "note": "Its defect led to a lower form of the cell.", "r²SCAN": 3.54, "HSE06": 3.78, "DD-PBE0": 4.71, "HISS": 4.73, "HSE06, relaxed": 3.86}, {"member": "cell 2, site 80 (InGa2)", "r²SCAN": 3.17, "HSE06": 3.26, "DD-PBE0": 4.13, "HISS": 3.9, "HSE06, relaxed": 3.35}, {"member": "cell 2, site 98 (InGa2)", "note": "Its defect led to a lower form of the cell.", "r²SCAN": 3.7, "HSE06": 4.07, "DD-PBE0": 5.06, "HISS": 5.31, "HSE06, relaxed": 4.08}, {"member": "cell 3, site 106 (InGa2Zn)", "note": "Its own metals are In2Ga.", "r²SCAN": 3.14, "HSE06": 3.27, "DD-PBE0": 4.17, "HISS": 4.15, "HSE06, relaxed": 3.33}, {"member": "cell 3, site 118 (InGaZn)", "r²SCAN": 3.79, "HSE06": 3.99, "DD-PBE0": 4.9, "HISS": 4.94, "HSE06, relaxed": 4.05}, {"member": "cell 3, site 125 (Ga2Zn)", "r²SCAN": 5.3, "HSE06": 5.56, "DD-PBE0": 6.5, "HISS": 6.67, "HSE06, relaxed": 5.61}, {"member": "cell 3, site 150 (InGa2Zn)", "note": "Its own metals are InGa2.", "r²SCAN": 2.42, "HSE06": 2.57, "DD-PBE0": 3.51, "HISS": 3.59, "HSE06, relaxed": 2.61}, {"member": "cell 4, site 139 (Ga3)", "r²SCAN": 4.15, "HSE06": 4.44, "DD-PBE0": 5.36, "HISS": 5.44, "HSE06, relaxed": 4.5}, {"member": "cell 4, site 81 (In3Ga)", "note": "Its own metals are In2Ga.", "r²SCAN": 3.21, "HSE06": 3.57, "DD-PBE0": 4.58, "HISS": 4.79, "HSE06, relaxed": 3.61}, {"member": "cell 4, site 84 (Ga3)", "r²SCAN": 4.97, "HSE06": 5.25, "DD-PBE0": 6.23, "HISS": 6.58, "HSE06, relaxed": 5.32}, {"member": "cell 4, site 90 (GaZn3)", "r²SCAN": 2.89, "HSE06": 3.2, "DD-PBE0": 4.16, "HISS": 4.3, "HSE06, relaxed": 3.3}, {"member": "cell 5, site 151 (InGa2)", "note": "Its own metals are Ga2Zn2.", "r²SCAN": 3.36, "HSE06": 3.66, "DD-PBE0": 4.62, "HISS": 4.69, "HSE06, relaxed": 3.71}, {"member": "cell 5, site 157 (In2GaZn)", "r²SCAN": 4.13, "HSE06": 4.35, "DD-PBE0": 5.26, "HISS": 5.23, "HSE06, relaxed": 4.4}, {"member": "cell 5, site 161 (InGaZn)", "note": "Its defect led to a lower form of the cell.", "r²SCAN": 4.79, "HSE06": 5.17, "DD-PBE0": 6.16, "HISS": 6.33, "HSE06, relaxed": 5.23}, {"member": "cell 5, site 163 (InGaZn)", "note": "Its defect led to a lower form of the cell.", "r²SCAN": 3.93, "HSE06": 4.25, "DD-PBE0": 5.18, "HISS": 5.28, "HSE06, relaxed": 4.3}, {"member": "cell 6, site 110 (InGaZn)", "r²SCAN": 2.52, "HSE06": 2.78, "DD-PBE0": 3.77, "HISS": 4.05, "HSE06, relaxed": 2.85}, {"member": "cell 6, site 119 (InGa2)", "note": "Its own metals are InGaZn2.", "r²SCAN": 3.59, "HSE06": 3.82, "DD-PBE0": 4.74, "HISS": 4.77, "HSE06, relaxed": 3.91}, {"member": "cell 6, site 138 (InGa2)", "r²SCAN": 3.4, "HSE06": 3.59, "DD-PBE0": 4.54, "HISS": 4.69, "HSE06, relaxed": 3.65}, {"member": "cell 6, site 161 (InGaZn)", "r²SCAN": 4.29, "HSE06": 4.54, "DD-PBE0": 5.47, "HISS": 5.52, "HSE06, relaxed": 4.62}, {"member": "cell 7, site 159 (Ga2Zn)", "r²SCAN": 3.32, "HSE06": 3.51, "DD-PBE0": 4.45, "HISS": 4.59, "HSE06, relaxed": 3.56}, {"member": "cell 7, site 73 (InGa3)", "r²SCAN": 3.53, "HSE06": 3.64, "DD-PBE0": 4.56, "HISS": 4.62, "HSE06, relaxed": 3.69}, {"member": "cell 7, site 89 (In2Ga)", "r²SCAN": 5.33, "HSE06": 5.58, "DD-PBE0": 6.53, "HISS": 6.75, "HSE06, relaxed": 5.61}, {"member": "cell 7, site 97 (InGa2)", "r²SCAN": 3.14, "HSE06": 3.32, "DD-PBE0": 4.28, "HISS": 4.5, "HSE06, relaxed": 3.37}, {"member": "cell 8, site 113 (Ga2Zn)", "note": "Its defect led to a lower form of the cell.", "r²SCAN": 4.37, "HSE06": 4.54, "DD-PBE0": 5.43, "HISS": 5.45, "HSE06, relaxed": 4.64}, {"member": "cell 8, site 122 (InGa2)", "r²SCAN": 4.28, "HSE06": 4.54, "DD-PBE0": 5.5, "HISS": 5.63}, {"member": "cell 8, site 164 (Ga2Zn2)", "note": "Its own metals are InGa2Zn.", "r²SCAN": 2.88, "HSE06": 3.04, "DD-PBE0": 3.97, "HISS": 3.93, "HSE06, relaxed": 3.07}, {"member": "cell 8, site 91 (InZn2)", "r²SCAN": 3.92, "HSE06": 4.21, "DD-PBE0": 5.15, "HISS": 5.19, "HSE06, relaxed": 4.25}], "agreement": {"margin": 0.05, "all methods": {"on_each_member's_sign": {"agree": 32, "disagree": 0}, "on_each_pair's_order": {"agree": 442, "disagree": 21, "too_close_to_tell": 33}}, "HSE06 against r²SCAN": {"on_each_member's_sign": {"agree": 32, "disagree": 0}, "on_each_pair's_order": {"agree": 465, "disagree": 2, "too_close_to_tell": 29}, "mean_difference": 0.237, "mean_absolute_difference_as_percent_of_the_mean_size": 6.5, "mean_absolute_difference_in_changes_between_members_as_percent_of_their_mean_size": 9.7}, "DD-PBE0 against r²SCAN": {"on_each_member's_sign": {"agree": 32, "disagree": 0}, "on_each_pair's_order": {"agree": 461, "disagree": 6, "too_close_to_tell": 29}, "mean_difference": 1.18, "mean_absolute_difference_as_percent_of_the_mean_size": 32.5, "mean_absolute_difference_in_changes_between_members_as_percent_of_their_mean_size": 12.9}, "HISS against r²SCAN": {"on_each_member's_sign": {"agree": 32, "disagree": 0}, "on_each_pair's_order": {"agree": 444, "disagree": 21, "too_close_to_tell": 31}, "mean_difference": 1.27, "mean_absolute_difference_as_percent_of_the_mean_size": 34.9, "mean_absolute_difference_in_changes_between_members_as_percent_of_their_mean_size": 25.0}, "HSE06, relaxed against r²SCAN": {"on_each_member's_sign": {"agree": 31, "disagree": 0}, "on_each_pair's_order": {"agree": 434, "disagree": 0, "too_close_to_tell": 31}, "mean_difference": 0.295, "mean_absolute_difference_as_percent_of_the_mean_size": 8.2, "mean_absolute_difference_in_changes_between_members_as_percent_of_their_mean_size": 9.4}}}, {"quantity": "the formation energy at charge 0, in eV", "methods_and_checks": ["Plane-wave PAW DFT, in periodic amorphous cells of about 72 metal atoms that a learned potential quenched and r²SCAN relaxed. r²SCAN found the structures, and the hybrids are single points there. DD-PBE0 has 1/ε∞ of exact exchange, and HISS is a double range-separated hybrid. \"HSE06, relaxed\" is no single point, but has each structure converged again in HSE06. At each charge DFT relaxed starting structures about the site, and for a full shell that stayed there a learned potential proposed more. The lowest form at the site was taken, which needn't be the lowest in the cell. Where hops were searched, it then settled, step by step, into any lower minimum that it reaches with its electrons kept, either over less than 0.2 eV or, if that minimum is no hop away, by a way no higher than its lowest hop. Values are for the settled form unless they say otherwise. A vacancy lies at that O site of the perfect film which is left over when all O are matched to those by the least movement, so it can move while trapped electrons stay on some of the same metals. An ionised one often settles at another site, and its main level then includes that move. Annealing, which wasn't done, would let an ionised one find lower sites and the glass close up further about it, and so raise its levels. A formation energy has the Fermi level at the conduction edge, counts O from ½O₂ and H from ½H₂ at rest, and has Kumagai and Oba's correction for a charge's images. A level (q/q′) is the Fermi level at which those charges tie. Levels are counted from the same method's conduction edge in the perfect cell, with its atoms at rest, so a negative one is in the gap and a positive one in the band. A site that has no such form, as one that traps nothing, has no value. From each method's conduction edge, 29 levels lay on average 0.57 eV higher in r²SCAN than in the RPA with G₀W₀'s edge, and 0.40 higher in HSE06 (19 and 14% of G₀W₀'s gap). DD-PBE0's and HISS's differed from the RPA's by 2 and 5% of it (root mean squares), though their gaps are 17% wider. In a larger sample r²SCAN's offset from the RPA was about 60% greater in Ga₂O₃ than in In-rich films, and HSE06's 35% (from seven and eight levels), so both probably understate a fall in levels with Ga. Shallow forms may ionise in a larger cell, and are commonest in films with little Ga. We found no measured thermodynamic level or formation energy of this defect in an amorphous film, so those and their trends with composition are unchecked. In crystalline ZnO, each method makes the vacancy deep, with no stable +1 charge, as is observed. Its filled level's depth there was 32% (1.0 eV) less than its absorption peak's energy in HSE06, which misses our bar of 0.8 eV, and 9 to 11% less in DD-PBE0 and HISS. With no bar set, 53 neutral vacancies' filled levels in amorphous InGaZnO₄ were compared with the mean optical depths of states in two sorts of transistor, which were put down to vacancies only by comparison with DFT. On average HSE06's were 17 and 31% too shallow, DD-PBE0's 36 and 13% too deep, and HISS's within 15%. HSE06's gap of amorphous InGaZnO₄ is 21% under measured ones, and DD-PBE0's and HISS's are 8 to 9% over."], "members": [{"member": "cell 1, site 118 (InGa2Zn)", "r²SCAN": 4.19, "HSE06": 3.94, "DD-PBE0": 4.01, "HISS": 4.31, "HSE06, relaxed": 3.94}, {"member": "cell 1, site 132 (InGa2Zn)", "r²SCAN": 3.4, "HSE06": 3.16, "DD-PBE0": 3.23, "HISS": 3.52, "HSE06, relaxed": 3.16}, {"member": "cell 1, site 136 (Ga3)", "r²SCAN": 4.09, "HSE06": 3.95, "DD-PBE0": 4.02, "HISS": 4.34, "HSE06, relaxed": 3.94}, {"member": "cell 1, site 142 (InGa2)", "r²SCAN": 3.64, "HSE06": 3.5, "DD-PBE0": 3.61, "HISS": 4.06, "HSE06, relaxed": 3.49}, {"member": "cell 2, site 124 (Ga2Zn)", "r²SCAN": 4.18, "HSE06": 4.08, "DD-PBE0": 4.18, "HISS": 4.57, "HSE06, relaxed": 4.07}, {"member": "cell 2, site 126 (In3)", "note": "Its defect led to a lower form of the cell.", "r²SCAN": 3.38, "HSE06": 3.18, "DD-PBE0": 3.24, "HISS": 3.51, "HSE06, relaxed": 3.18}, {"member": "cell 2, site 80 (InGa2)", "r²SCAN": 3.64, "HSE06": 3.38, "DD-PBE0": 3.42, "HISS": 3.61, "HSE06, relaxed": 3.39}, {"member": "cell 2, site 98 (InGa2)", "note": "Its defect led to a lower form of the cell.", "r²SCAN": 3.58, "HSE06": 3.42, "DD-PBE0": 3.52, "HISS": 3.92, "HSE06, relaxed": 3.41}, {"member": "cell 3, site 106 (InGa2Zn)", "r²SCAN": 3.79, "HSE06": 3.62, "DD-PBE0": 3.72, "HISS": 4.11, "HSE06, relaxed": 3.61}, {"member": "cell 3, site 118 (InGaZn)", "r²SCAN": 4.06, "HSE06": 3.91, "DD-PBE0": 4.0, "HISS": 4.4, "HSE06, relaxed": 3.91}, {"member": "cell 3, site 125 (Ga2Zn)", "r²SCAN": 3.86, "HSE06": 3.75, "DD-PBE0": 3.85, "HISS": 4.22, "HSE06, relaxed": 3.75}, {"member": "cell 3, site 150 (InGa2Zn)", "r²SCAN": 3.72, "HSE06": 3.52, "DD-PBE0": 3.61, "HISS": 3.99, "HSE06, relaxed": 3.52}, {"member": "cell 4, site 139 (Ga3)", "r²SCAN": 3.49, "HSE06": 3.27, "DD-PBE0": 3.32, "HISS": 3.56, "HSE06, relaxed": 3.28}, {"member": "cell 4, site 81 (In3Ga)", "r²SCAN": 3.65, "HSE06": 3.42, "DD-PBE0": 3.51, "HISS": 3.93, "HSE06, relaxed": 3.37}, {"member": "cell 4, site 84 (Ga3)", "r²SCAN": 4.23, "HSE06": 4.07, "DD-PBE0": 4.13, "HISS": 4.42, "HSE06, relaxed": 4.06}, {"member": "cell 4, site 90 (GaZn3)", "r²SCAN": 3.58, "HSE06": 3.46, "DD-PBE0": 3.57, "HISS": 4.02, "HSE06, relaxed": 3.45}, {"member": "cell 5, site 151 (InGa2)", "r²SCAN": 3.91, "HSE06": 3.7, "DD-PBE0": 3.77, "HISS": 4.09, "HSE06, relaxed": 3.7}, {"member": "cell 5, site 157 (In2GaZn)", "r²SCAN": 3.78, "HSE06": 3.56, "DD-PBE0": 3.61, "HISS": 3.9, "HSE06, relaxed": 3.56}, {"member": "cell 5, site 161 (InGaZn)", "note": "Its defect led to a lower form of the cell.", "r²SCAN": 3.54, "HSE06": 3.42, "DD-PBE0": 3.51, "HISS": 3.89, "HSE06, relaxed": 3.41}, {"member": "cell 5, site 163 (InGaZn)", "note": "Its defect led to a lower form of the cell.", "r²SCAN": 4.15, "HSE06": 3.96, "DD-PBE0": 4.04, "HISS": 4.38, "HSE06, relaxed": 3.95}, {"member": "cell 6, site 110 (InGaZn)", "r²SCAN": 3.56, "HSE06": 3.23, "DD-PBE0": 3.29, "HISS": 3.63, "HSE06, relaxed": 3.24}, {"member": "cell 6, site 119 (InGa2)", "r²SCAN": 3.52, "HSE06": 3.3, "DD-PBE0": 3.36, "HISS": 3.71, "HSE06, relaxed": 3.28}, {"member": "cell 6, site 138 (InGa2)", "r²SCAN": 3.82, "HSE06": 3.6, "DD-PBE0": 3.65, "HISS": 3.94, "HSE06, relaxed": 3.6}, {"member": "cell 6, site 161 (InGaZn)", "r²SCAN": 3.55, "HSE06": 3.39, "DD-PBE0": 3.45, "HISS": 3.75, "HSE06, relaxed": 3.39}, {"member": "cell 7, site 159 (Ga2Zn)", "r²SCAN": 3.59, "HSE06": 3.38, "DD-PBE0": 3.43, "HISS": 3.66, "HSE06, relaxed": 3.37}, {"member": "cell 7, site 73 (InGa3)", "r²SCAN": 4.03, "HSE06": 3.73, "DD-PBE0": 3.78, "HISS": 4.05, "HSE06, relaxed": 3.72}, {"member": "cell 7, site 89 (In2Ga)", "r²SCAN": 4.12, "HSE06": 3.94, "DD-PBE0": 4.03, "HISS": 4.41, "HSE06, relaxed": 3.92}, {"member": "cell 7, site 97 (InGa2)", "r²SCAN": 4.24, "HSE06": 4.03, "DD-PBE0": 4.12, "HISS": 4.52, "HSE06, relaxed": 4.03}, {"member": "cell 8, site 113 (Ga2Zn)", "note": "Its defect led to a lower form of the cell.", "r²SCAN": 3.67, "HSE06": 3.53, "DD-PBE0": 3.62, "HISS": 4.0, "HSE06, relaxed": 3.53}, {"member": "cell 8, site 122 (InGa2)", "r²SCAN": 3.9, "HSE06": 3.71, "DD-PBE0": 3.78, "HISS": 4.03, "HSE06, relaxed": 3.69}, {"member": "cell 8, site 164 (Ga2Zn2)", "r²SCAN": 4.17, "HSE06": 3.98, "DD-PBE0": 4.06, "HISS": 4.35, "HSE06, relaxed": 3.98}, {"member": "cell 8, site 91 (InZn2)", "r²SCAN": 3.28, "HSE06": 3.07, "DD-PBE0": 3.13, "HISS": 3.42, "HSE06, relaxed": 3.07}], "agreement": {"margin": 0.05, "all methods": {"on_each_member's_sign": {"agree": 32, "disagree": 0}, "on_each_pair's_order": {"agree": 381, "disagree": 21, "too_close_to_tell": 94}}, "HSE06 against r²SCAN": {"on_each_member's_sign": {"agree": 32, "disagree": 0}, "on_each_pair's_order": {"agree": 417, "disagree": 1, "too_close_to_tell": 78}, "mean_difference": -0.192, "mean_absolute_difference_as_percent_of_the_mean_size": 5.1, "mean_absolute_difference_in_changes_between_members_as_percent_of_their_mean_size": 18.2}, "DD-PBE0 against r²SCAN": {"on_each_member's_sign": {"agree": 32, "disagree": 0}, "on_each_pair's_order": {"agree": 412, "disagree": 6, "too_close_to_tell": 78}, "mean_difference": -0.117, "mean_absolute_difference_as_percent_of_the_mean_size": 3.1, "mean_absolute_difference_in_changes_between_members_as_percent_of_their_mean_size": 23.7}, "HISS against r²SCAN": {"on_each_member's_sign": {"agree": 32, "disagree": 0}, "on_each_pair's_order": {"agree": 386, "disagree": 19, "too_close_to_tell": 91}, "mean_difference": 0.216, "mean_absolute_difference_as_percent_of_the_mean_size": 5.7, "mean_absolute_difference_in_changes_between_members_as_percent_of_their_mean_size": 43.1}, "HSE06, relaxed against r²SCAN": {"on_each_member's_sign": {"agree": 32, "disagree": 0}, "on_each_pair's_order": {"agree": 418, "disagree": 2, "too_close_to_tell": 76}, "mean_difference": -0.198, "mean_absolute_difference_as_percent_of_the_mean_size": 5.2, "mean_absolute_difference_in_changes_between_members_as_percent_of_their_mean_size": 18.0}}}, {"quantity": "the barrier of the lowest hop found at charge +2 (the vacancy moves), in eV", "methods_and_checks": ["Plane-wave PAW DFT, in periodic amorphous cells of about 72 metal atoms that a learned potential quenched and r²SCAN relaxed. r²SCAN found the structures, and the hybrids are single points there. DD-PBE0 has 1/ε∞ of exact exchange, and HISS is a double range-separated hybrid. \"HSE06, relaxed\" is no single point, but has each structure converged again in HSE06. At each charge DFT relaxed starting structures about the site, and for a full shell that stayed there a learned potential proposed more. The lowest form at the site was taken, which needn't be the lowest in the cell. Where hops were searched, it then settled, step by step, into any lower minimum that it reaches with its electrons kept, either over less than 0.2 eV or, if that minimum is no hop away, by a way no higher than its lowest hop. Values are for the settled form unless they say otherwise. A vacancy lies at that O site of the perfect film which is left over when all O are matched to those by the least movement, so it can move while trapped electrons stay on some of the same metals. An ionised one often settles at another site, and its main level then includes that move. Annealing, which wasn't done, would let an ionised one find lower sites and the glass close up further about it, and so raise its levels. A hop moves an O or H by over 1.5 Å to another site, or changes what an H is bonded to. It keeps any trapped electrons at every minimum and saddle on its way, and in r²SCAN has a barrier back of at least 0.15 eV. Its barrier is r²SCAN's highest saddle over the start, with no zero-point energy or correction for images. Where it has several, those within 0.1 eV of that one were tested too, and some lower ones, as where its prefactor is large. Its rate adds the waiting time over any of them that lengthens the wait by a quarter or more in some method. An untested one may still be the slowest. A rate is along that one way, and counts no time in any minimum but the start. A hop's end may fall further. A single hop may be undone, so these aren't the activation energies of diffusion. A hop is a site's lowest of its sort in r²SCAN, even where the defect would sooner ionise. A site has no value where none of that sort was converged, and may have none where its search suggests a lower one, so those that have one needn't be typical. Nor has it one in a method in which the hop is shallow, with a filled level at its start or a counted saddle over the conduction edge or within 0.3 eV of it. Against the RPA at the same structures, 36 barriers of defects with H were on average 12% lower in r²SCAN, and 7 to 8% in HSE06 and DD-PBE0, while HISS's scattered by 12%. For 24 of bare vacancies, the root mean square difference was 5% in HSE06 and DD-PBE0, 10% in r²SCAN and 14% in HISS. Converged again in cells eight times as large, in r²SCAN at the lower cutoff, 61 barriers moved by 0.10 eV (root mean square; 12% of their mean), and most where the defect rearranges the film widely. Nine more had saddles whose filled level lay over r²SCAN's conduction edge or within 0.3 eV of it, and at least four of those ionised. Even with their electrons kept at the defect, the nine fell by 25% on average (17% in HSE06 at those structures), and two by over 75%. We found no measured barrier or rate that is known to be this defect's, so these values are unchecked. Models of films' anneals and transistors' drift that were built on like calculations have missed their tests against measurements."], "members": [{"member": "cell 1, site 118 (InGa2Zn)", "r²SCAN": 0.3, "HSE06": 0.39, "DD-PBE0": 0.41, "HISS": 0.47}, {"member": "cell 1, site 132 (InGa2Zn)", "note": "Its own metals are Ga2Zn.", "r²SCAN": 1.12, "HSE06": 1.19, "DD-PBE0": 1.24, "HISS": 1.36, "HSE06, relaxed": 1.19}, {"member": "cell 1, site 136 (Ga3)", "r²SCAN": 0.47, "HSE06": 0.46, "DD-PBE0": 0.42, "HSE06, relaxed": 0.45}, {"member": "cell 1, site 142 (InGa2)", "r²SCAN": 0.46, "HSE06": 0.43, "DD-PBE0": 0.4, "HISS": 0.31, "HSE06, relaxed": 0.41}, {"member": "cell 2, site 124 (Ga2Zn)", "note": "Its own metals are In2GaZn.", "r²SCAN": 0.52, "HSE06": 0.55, "DD-PBE0": 0.55, "HISS": 0.64, "HSE06, relaxed": 0.56}, {"member": "cell 2, site 126 (In3)", "note": "Its defect led to a lower form of the cell.", "r²SCAN": 0.21, "HSE06": 0.18, "DD-PBE0": 0.18, "HISS": 0.2}, {"member": "cell 2, site 80 (InGa2)", "r²SCAN": 0.36, "HSE06": 0.56, "DD-PBE0": 0.65, "HISS": 0.94, "HSE06, relaxed": 0.56}, {"member": "cell 2, site 98 (InGa2)", "note": "Its defect led to a lower form of the cell.", "r²SCAN": 0.48, "HSE06": 0.39, "DD-PBE0": 0.35, "HISS": 0.24, "HSE06, relaxed": 0.4}, {"member": "cell 3, site 106 (InGa2Zn)", "note": "Its own metals are In2Ga.", "r²SCAN": 0.24, "HSE06": 0.18, "DD-PBE0": 0.16, "HISS": 0.13, "HSE06, relaxed": 0.19}, {"member": "cell 3, site 118 (InGaZn)", "r²SCAN": 1.03, "HSE06": 1.12, "DD-PBE0": 1.15, "HISS": 1.23, "HSE06, relaxed": 1.1}, {"member": "cell 3, site 125 (Ga2Zn)", "r²SCAN": 0.2, "HSE06": 0.31, "DD-PBE0": 0.38, "HISS": 0.65, "HSE06, relaxed": 0.3}, {"member": "cell 3, site 150 (InGa2Zn)", "note": "Its own metals are InGa2.", "r²SCAN": 0.84, "HSE06": 1.06, "DD-PBE0": 1.12, "HISS": 1.29, "HSE06, relaxed": 1.06}, {"member": "cell 4, site 139 (Ga3)", "r²SCAN": 0.48, "HSE06": 0.49, "DD-PBE0": 0.51, "HISS": 0.52, "HSE06, relaxed": 0.5}, {"member": "cell 4, site 81 (In3Ga)", "note": "Its own metals are In2Ga.", "r²SCAN": 0.98, "HSE06": 0.85, "DD-PBE0": 0.82, "HISS": 0.81, "HSE06, relaxed": 0.85}, {"member": "cell 4, site 84 (Ga3)", "r²SCAN": 0.59, "HSE06": 0.61, "DD-PBE0": 0.62, "HISS": 0.6, "HSE06, relaxed": 0.6}, {"member": "cell 4, site 90 (GaZn3)", "r²SCAN": 0.49, "HSE06": 0.48, "DD-PBE0": 0.5, "HISS": 0.52, "HSE06, relaxed": 0.47}, {"member": "cell 5, site 151 (InGa2)", "note": "Its own metals are Ga2Zn2.", "r²SCAN": 0.38, "HSE06": 0.42, "DD-PBE0": 0.44, "HISS": 0.51, "HSE06, relaxed": 0.43}, {"member": "cell 5, site 157 (In2GaZn)", "r²SCAN": 0.46, "HSE06": 0.45, "DD-PBE0": 0.46, "HISS": 0.48, "HSE06, relaxed": 0.44}, {"member": "cell 5, site 161 (InGaZn)", "note": "Its defect led to a lower form of the cell.", "r²SCAN": 0.4, "HSE06": 0.33, "DD-PBE0": 0.31, "HSE06, relaxed": 0.33}, {"member": "cell 5, site 163 (InGaZn)", "note": "Its defect led to a lower form of the cell.", "r²SCAN": 0.27, "HSE06": 0.28, "DD-PBE0": 0.31, "HISS": 0.32, "HSE06, relaxed": 0.3}, {"member": "cell 6, site 119 (InGa2)", "note": "Its own metals are InGaZn2.", "r²SCAN": 0.56, "HSE06": 0.67, "DD-PBE0": 0.7, "HISS": 0.76, "HSE06, relaxed": 0.67}, {"member": "cell 6, site 138 (InGa2)", "r²SCAN": 0.24, "HSE06": 0.23, "DD-PBE0": 0.23, "HSE06, relaxed": 0.23}, {"member": "cell 6, site 161 (InGaZn)", "r²SCAN": 0.29, "HSE06": 0.3, "DD-PBE0": 0.31, "HISS": 0.34, "HSE06, relaxed": 0.3}, {"member": "cell 7, site 159 (Ga2Zn)", "r²SCAN": 0.54, "HSE06": 0.53, "DD-PBE0": 0.54, "HISS": 0.54, "HSE06, relaxed": 0.52}, {"member": "cell 7, site 73 (InGa3)", "r²SCAN": 0.39, "HSE06": 0.38, "DD-PBE0": 0.38, "HISS": 0.4}, {"member": "cell 7, site 89 (In2Ga)", "HSE06": 0.3, "DD-PBE0": 0.35, "HISS": 0.45, "HSE06, relaxed": 0.29}, {"member": "cell 7, site 97 (InGa2)", "r²SCAN": 0.72, "HSE06": 0.72, "DD-PBE0": 0.73, "HISS": 0.71, "HSE06, relaxed": 0.7}, {"member": "cell 8, site 113 (Ga2Zn)", "note": "Its defect led to a lower form of the cell.", "r²SCAN": 0.39, "HSE06": 0.43, "DD-PBE0": 0.46, "HISS": 0.53, "HSE06, relaxed": 0.43}, {"member": "cell 8, site 122 (InGa2)", "r²SCAN": 0.29, "HSE06": 0.34, "DD-PBE0": 0.37, "HISS": 0.45}, {"member": "cell 8, site 164 (Ga2Zn2)", "note": "Its own metals are InGa2Zn.", "r²SCAN": 1.35, "HSE06": 1.43, "DD-PBE0": 1.45, "HISS": 1.56, "HSE06, relaxed": 1.43}, {"member": "cell 8, site 91 (InZn2)", "r²SCAN": 0.29, "HSE06": 0.28, "DD-PBE0": 0.28, "HISS": 0.3, "HSE06, relaxed": 0.27}]}, {"quantity": "the barrier of the lowest hop found at charge 0 (the vacancy moves), in eV", "methods_and_checks": ["Plane-wave PAW DFT, in periodic amorphous cells of about 72 metal atoms that a learned potential quenched and r²SCAN relaxed. r²SCAN found the structures, and the hybrids are single points there. DD-PBE0 has 1/ε∞ of exact exchange, and HISS is a double range-separated hybrid. \"HSE06, relaxed\" is no single point, but has each structure converged again in HSE06. At each charge DFT relaxed starting structures about the site, and for a full shell that stayed there a learned potential proposed more. The lowest form at the site was taken, which needn't be the lowest in the cell. Where hops were searched, it then settled, step by step, into any lower minimum that it reaches with its electrons kept, either over less than 0.2 eV or, if that minimum is no hop away, by a way no higher than its lowest hop. Values are for the settled form unless they say otherwise. A vacancy lies at that O site of the perfect film which is left over when all O are matched to those by the least movement, so it can move while trapped electrons stay on some of the same metals. An ionised one often settles at another site, and its main level then includes that move. Annealing, which wasn't done, would let an ionised one find lower sites and the glass close up further about it, and so raise its levels. A hop moves an O or H by over 1.5 Å to another site, or changes what an H is bonded to. It keeps any trapped electrons at every minimum and saddle on its way, and in r²SCAN has a barrier back of at least 0.15 eV. Its barrier is r²SCAN's highest saddle over the start, with no zero-point energy or correction for images. Where it has several, those within 0.1 eV of that one were tested too, and some lower ones, as where its prefactor is large. Its rate adds the waiting time over any of them that lengthens the wait by a quarter or more in some method. An untested one may still be the slowest. A rate is along that one way, and counts no time in any minimum but the start. A hop's end may fall further. A single hop may be undone, so these aren't the activation energies of diffusion. A hop is a site's lowest of its sort in r²SCAN, even where the defect would sooner ionise. A site has no value where none of that sort was converged, and may have none where its search suggests a lower one, so those that have one needn't be typical. Nor has it one in a method in which the hop is shallow, with a filled level at its start or a counted saddle over the conduction edge or within 0.3 eV of it. Against the RPA at the same structures, 36 barriers of defects with H were on average 12% lower in r²SCAN, and 7 to 8% in HSE06 and DD-PBE0, while HISS's scattered by 12%. For 24 of bare vacancies, the root mean square difference was 5% in HSE06 and DD-PBE0, 10% in r²SCAN and 14% in HISS. Converged again in cells eight times as large, in r²SCAN at the lower cutoff, 61 barriers moved by 0.10 eV (root mean square; 12% of their mean), and most where the defect rearranges the film widely. Nine more had saddles whose filled level lay over r²SCAN's conduction edge or within 0.3 eV of it, and at least four of those ionised. Even with their electrons kept at the defect, the nine fell by 25% on average (17% in HSE06 at those structures), and two by over 75%. We found no measured barrier or rate that is known to be this defect's, so these values are unchecked. Models of films' anneals and transistors' drift that were built on like calculations have missed their tests against measurements."], "members": [{"member": "cell 1, site 118 (InGa2Zn)", "note": "In r²SCAN it would probably ionise first.", "DD-PBE0": 3.53, "HISS": 3.87, "HSE06, relaxed": 3.34}, {"member": "cell 1, site 132 (InGa2Zn)", "note": "In r²SCAN it would probably ionise first.", "DD-PBE0": 2.29}, {"member": "cell 1, site 136 (Ga3)", "note": "In r²SCAN it would probably ionise first.", "r²SCAN": 1.53, "HSE06": 1.57, "DD-PBE0": 1.61, "HISS": 1.69, "HSE06, relaxed": 1.56}, {"member": "cell 1, site 142 (InGa2)", "note": "In r²SCAN it would probably ionise first.", "DD-PBE0": 1.34}, {"member": "cell 2, site 124 (Ga2Zn)", "note": "In r²SCAN it would probably ionise first.", "r²SCAN": 1.29, "HSE06": 1.45, "DD-PBE0": 1.49, "HISS": 1.59}, {"member": "cell 2, site 126 (In3)", "note": "Its defect led to a lower form of the cell. In r²SCAN it would probably ionise first.", "DD-PBE0": 1.81}, {"member": "cell 3, site 106 (InGa2Zn)", "note": "In r²SCAN it would probably ionise first.", "DD-PBE0": 2.5}, {"member": "cell 3, site 118 (InGaZn)", "note": "In r²SCAN it would probably ionise first.", "r²SCAN": 1.42, "HSE06": 1.41, "DD-PBE0": 1.43, "HISS": 1.47, "HSE06, relaxed": 1.41}, {"member": "cell 3, site 125 (Ga2Zn)", "note": "In r²SCAN it would probably ionise first.", "DD-PBE0": 1.9, "HSE06, relaxed": 1.74}, {"member": "cell 3, site 150 (InGa2Zn)", "note": "In r²SCAN it would probably ionise first.", "r²SCAN": 1.48, "HSE06": 1.39, "DD-PBE0": 1.35, "HISS": 1.35, "HSE06, relaxed": 1.39}, {"member": "cell 4, site 139 (Ga3)", "note": "In r²SCAN it would probably ionise first.", "r²SCAN": 2.2, "HSE06": 2.41, "DD-PBE0": 2.48, "HISS": 2.65, "HSE06, relaxed": 2.41}, {"member": "cell 4, site 81 (In3Ga)", "note": "In r²SCAN it would probably ionise first.", "DD-PBE0": 2.42, "HISS": 2.66}, {"member": "cell 4, site 84 (Ga3)", "HSE06": 1.65, "DD-PBE0": 1.78, "HISS": 2.09, "HSE06, relaxed": 1.68}, {"member": "cell 5, site 151 (InGa2)", "note": "In r²SCAN it would probably ionise first.", "DD-PBE0": 2.0}, {"member": "cell 5, site 157 (In2GaZn)", "note": "In r²SCAN it would probably ionise first.", "r²SCAN": 1.29, "HSE06": 1.28, "DD-PBE0": 1.32, "HISS": 1.42, "HSE06, relaxed": 1.27}, {"member": "cell 5, site 161 (InGaZn)", "note": "Its defect led to a lower form of the cell.", "r²SCAN": 0.89, "HSE06": 0.87, "DD-PBE0": 0.88, "HISS": 0.95, "HSE06, relaxed": 0.86}, {"member": "cell 5, site 163 (InGaZn)", "note": "Its defect led to a lower form of the cell. In r²SCAN it would probably ionise first.", "r²SCAN": 0.8, "HSE06": 0.84, "DD-PBE0": 0.85, "HISS": 0.9, "HSE06, relaxed": 0.84}, {"member": "cell 6, site 110 (InGaZn)", "note": "In r²SCAN it would probably ionise first.", "r²SCAN": 0.99, "HSE06": 1.4, "DD-PBE0": 1.52, "HISS": 1.76, "HSE06, relaxed": 1.36}, {"member": "cell 6, site 119 (InGa2)", "note": "In r²SCAN it would probably ionise first.", "DD-PBE0": 1.69, "HISS": 2.11, "HSE06, relaxed": 1.51}, {"member": "cell 6, site 138 (InGa2)", "note": "In r²SCAN it would probably ionise first.", "DD-PBE0": 2.57, "HISS": 3.0, "HSE06, relaxed": 2.32}, {"member": "cell 6, site 161 (InGaZn)", "note": "In r²SCAN it would probably ionise first.", "r²SCAN": 2.33, "HSE06": 2.57, "DD-PBE0": 2.75, "HISS": 3.19, "HSE06, relaxed": 2.56}, {"member": "cell 7, site 89 (In2Ga)", "note": "In r²SCAN it would probably ionise first."}, {"member": "cell 8, site 113 (Ga2Zn)", "note": "Its defect led to a lower form of the cell. In r²SCAN it would probably ionise first.", "r²SCAN": 1.59, "HSE06": 1.86, "DD-PBE0": 1.98, "HISS": 2.25, "HSE06, relaxed": 1.87}, {"member": "cell 8, site 122 (InGa2)", "note": "In r²SCAN it would probably ionise first.", "r²SCAN": 1.47, "HSE06": 1.62, "DD-PBE0": 1.68, "HISS": 1.93, "HSE06, relaxed": 1.63}, {"member": "cell 8, site 164 (Ga2Zn2)", "note": "In r²SCAN it would probably ionise first.", "HSE06": 1.93, "DD-PBE0": 2.09, "HISS": 2.45, "HSE06, relaxed": 1.93}, {"member": "cell 8, site 91 (InZn2)", "note": "In r²SCAN it would probably ionise first.", "r²SCAN": 2.25, "HSE06": 2.54, "DD-PBE0": 2.7, "HISS": 3.09, "HSE06, relaxed": 2.53}]}]}